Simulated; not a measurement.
{"formula": "CaMoO4", "space_group": "I4_1/a", "property": "relaxed structure and ground state", "method": {"name": "BEEF-vdW", "program": "VASP 6.6.1", "in_general": "The crystal is relaxed with density functional theory in VASP, a plane-wave PAW code, using BEEF-vdW, a nonlocal van der Waals functional that was trained on molecules, solids and surfaces, with spin. DFT starts from a learned potential's guess (PET-MAD or PET-OMat) where that lies near the starting structure, and from the starting structure too where the guess goes far. A few collinear magnetic orders are tried wherever a moment survives, and the relaxation keeps the starting symmetry unless such an order lowers it. All this is at 0 K, for perfectly ordered crystals, without zero-point energy, spin–orbit coupling or a Hubbard U. VASP gives the energies, forces and stresses, and our own optimiser moves the atoms and the cell, with the stress corrected for the finite cutoff."}, "values": {"volume_Å3_per_atom": 13.72, "density_g_per_cm3": 4.04, "formation_energy_eV_per_atom": -2.597, "band_gap_eV": 3.41, "least_direct_gap_eV": 3.41, "magnetic_order": "none"}, "structure": {"origin_choice": 2, "cell": {"a": 5.311, "c": 11.67}, "sites": [["Ca", "4a", 0, 0.25, 0.125], ["Mo", "4b", 0, 0.25, 0.625], ["O", "16f", 0.1444, 0.0068, 0.708]], "relaxed_in": "BEEF-vdW", "starting_structure": "a measured one from the Crystallography Open Database", "before_relaxation": {"space_group": "I4_1/a", "origin_choice": 2, "cell": {"a": 5.224, "c": 11.428}, "sites": [["Ca", "4a", 0, 0.25, 0.125], ["Mo", "4b", 0, 0.25, 0.625], ["O", "16f", 0.1481, 0.0066, 0.7094]]}}, "measured": ["Measured at 298 K: a = 5.224 Å and c = 11.428 Å (Murai et al., Journal of Mineralogical and Petrological Sciences, 2023; COD 1570754). The relaxed volume is 5.5% larger. In the measured cell, the relaxed fractional coordinates put every atom within 0.03 Å of its measured place."], "notes_on_the_results": {"notes": ["Relaxed CaMoO₄: space group I4_1/a, 12 atoms in the primitive cell, 13.72 Å³ per atom, 4.04 g/cm³", "Neighbours: Ca has 8 O (4 at 2.50 and 4 at 2.52 Å) [CaO₈ triangular dodecahedron]. Mo has 4 O at 1.79 Å [MoO₄ tetrahedron, angles 107 to 114°]. O has 1 Mo at 1.79 Å and 2 Ca at 2.50 and 2.52 Å. The shortest Ca–Mo distance is 3.76 Å, Ca–Ca 3.95 Å and Mo–Mo 3.95 Å.", "Formation energy: −2.597 eV per atom, from fcc Ca (space group Fm-3m), bcc Mo (space group Im-3m) and O₂ molecules.", "Magnetism: no moments survive from a start with parallel spins.", "Band gap (BEEF-vdW): 3.41 eV, direct, at Γ."]}, "run_times": {"this_calculation": ["VASP, BEEF-vdW single point, 2 runs (12 atoms): 51 s (32 k-points, spin-polarised, light settings) and 58 s (128 k-points) on 16 vCPUs (AMD EPYC).", "The learned potential PET-OMat, finite-difference Hessian to precondition DFT's relaxation (12 atoms): 9 s on 4 vCPUs (AMD EPYC).", "VASP, BEEF-vdW relaxation (12 atoms, 32 k-points, 4 steps): 98 s on 16 vCPUs (AMD EPYC).", "VASP, BEEF-vdW single point with band energies (12 atoms, 75 k-points, bands at 83 k-points): 2.0 min on 16 vCPUs (AMD EPYC).", "Together these used 88 vCPU-minutes."]}}